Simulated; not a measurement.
{"formula": "SrMoO4", "space_group": "I4_1/a", "property": "the optical frequencies, with the atoms that move in each", "method": {"name": "lattice dynamics at Γ, starting from the crystal as relaxed in revPBE+D3", "program": "our DFT code", "run_in": "revPBE+D3", "as_run": ["Our DFT code calculated the vibrations at Γ by perturbation theory in revPBE+D3, for the relaxed crystal."], "in_general": "The harmonic frequencies at the zone centre of the primitive cell are calculated in the ground state's own method and magnetic order, for a metal or an insulator. They leave out the longitudinal shift, anharmonicity and the rest of the zone, so they can't show that a crystal is stable. Against 15 or more crystals' measurements, r²SCAN's and HSE06's highest frequency was typically 2 or 3% off, more if soft. Our DFT code gives the force constants, or VASP the forces on displaced atoms, from which our own scripts take them. The scripts impose the crystal's symmetry and the acoustic sum rule, and find the modes."}, "notes": ["Our DFT code calculated the vibrations at Γ by perturbation theory in revPBE+D3, for the relaxed crystal."], "structure": {"origin_choice": 2, "cell": {"a": 5.429, "c": 12.103}, "sites": [["Sr", "4a", 0, 0.25, 0.125], ["Mo", "4b", 0, 0.25, 0.625], ["O", "16f", 0.1355, 0.0116, 0.7061]], "relaxed_in": "revPBE+D3", "starting_structure": "a measured one from the Crystallography Open Database"}, "values": {"lowest_optical_vibration_at_Γ_in_cm⁻¹": 97, "highest_vibration_at_Γ_without_the_longitudinal_shift_in_cm⁻¹": 878}, "notes_on_the_results": {"notes": ["Optical vibrations at Γ in cm⁻¹, each with the element that has the largest share of its kinetic energy: 97 (62% Mo), 109 (×2, 66% Sr), 124 (×2, 69% O), 135 (×2, 41% Mo), 143 (63% Sr), 155 (83% Sr), 157 (×2, 43% O), 180 (100% O), 225 (×2, 87% O), 234 (100% O), 260 (86% O), 308 (×2, 84% O), 315 (100% O), 320 (99% O), 359 (94% O), 371 (×2, 92% O), 388 (100% O), 391 (97% O), 778 (82% O), 784 (×2, 79% O), 792 (×2, 78% O), 830 (78% O), 877 (100% O), 878 (100% O). In a polar crystal these are the transverse frequencies.", "Each element's frequency in cm⁻¹, if one of its atoms moved in every primitive cell, all in step, with the other atoms held, as a root mean square over sites and directions: Sr 127, Mo 392 and O 494. The root mean square of all the frequencies at Γ, with the three acoustic ones as zero, is 437 cm⁻¹."]}, "run_times": {"this_calculation": ["Our DFT code, revPBE+D3 DFPT Γ-point phonons with their ground state (12 atoms, 75 k-points): 85 s on 16 vCPUs (Intel Xeon)."]}}